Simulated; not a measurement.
{"formula": "CsTbSiS4", "space_group": "P2_12_12_1", "property": "electric field gradients and quadrupole couplings", "method": {"name": "r²SCAN+rVV10", "program": "our DFT code", "known_error": "In our tests on 74 crystals, 83 quadrupole couplings of various elements lay typically 10% from the measured ones, and within 25% four times in five, though small ones can be far off."}, "notes": ["The gradients are for atoms at rest. Vzz is the tensor's principal value of largest size. A coupling is the size of eQVzz/h, for the isotope's tabulated quadrupole moment Q (Stone, IAEA, INDC(NDS)-0833, 2021). A site's number counts its element's sites in the structure's order.", "Any hyperfine field from the 4f moments of Tb is left out.", "The remaining notes are on the crystal's structure and ground state.", "Tb is calculated as trivalent, with its 4f electrons held in the core, so their moment and levels are left out. Its PAW file is pslibrary's, regenerated with an added f projector that was set by agreement with VASP.", "The gap in r²SCAN+rVV10 is usually too narrow, but the 4f levels that are left out, above all Pr's and Tb's, can really lie inside a wide gap, and make the real one narrower still."], "caution": "Some of these results are doubtful; see the notes after them.", "structure": {"cell": {"a": 6.318, "b": 6.667, "c": 17.575}, "sites": [["Cs", "4a", -0.0016, 0.01, 0.0315], ["Tb", "4a", 0.2072, 0.5177, 0.7281], ["Si", "4a", 0.2102, 0.0196, 0.3337], ["S", "4a", 0.0547, 0.5153, 0.0945], ["S", "4a", 0.0666, 0.7477, 0.8544], ["S", "4a", 0.1043, 0.246, 0.8456], ["S", "4a", 0.111, 0.0722, 0.2202]], "relaxed_in": "r²SCAN+rVV10", "starting_structure": "a measured one from the Crystallography Open Database"}, "values": {"sites": {"Cs": {"Vzz_1e21_V_per_m2": 6.88, "asymmetry": 0.29, "isotope": "133Cs", "quadrupole_coupling_size_MHz": 0.571, "highest_NQR_line_MHz": 0.121}, "Tb": {"Vzz_1e21_V_per_m2": null}, "Si": {"Vzz_1e21_V_per_m2": -1.16, "asymmetry": 0.56}, "S1": {"Vzz_1e21_V_per_m2": 10.0, "asymmetry": 0.43, "Vzz_axis": "towards a neighbouring Si", "isotope": "33S", "quadrupole_coupling_size_MHz": 16.8, "highest_NQR_line_MHz": 8.66}, "S2": {"Vzz_1e21_V_per_m2": 8.35, "asymmetry": 0.24, "Vzz_axis": "towards a neighbouring Si", "isotope": "33S", "quadrupole_coupling_size_MHz": 14.0, "highest_NQR_line_MHz": 7.07}, "S3": {"Vzz_1e21_V_per_m2": 8.93, "asymmetry": 0.09, "Vzz_axis": "towards a neighbouring Si", "isotope": "33S", "quadrupole_coupling_size_MHz": 15.0, "highest_NQR_line_MHz": 7.5}, "S4": {"Vzz_1e21_V_per_m2": 8.44, "asymmetry": 0.37, "Vzz_axis": "towards a neighbouring Si", "isotope": "33S", "quadrupole_coupling_size_MHz": 14.2, "highest_NQR_line_MHz": 7.23}}}, "ground_state": {"method": "r²SCAN+rVV10", "program": "our DFT code", "energy_above_hull_meV_per_atom": 0, "magnetic_order_without_4f_moments": "none"}, "notes_on_the_results": {"notes": ["In 10²¹ V/m², Vzz comes out as −7.68 (asymmetry 0.86) at Tb. That isn't given as a value, since the 4f electrons are frozen as a round shell, which leaves out their own gradient.", "By Löwdin's projections, S1's p orbital along the axis of Vzz holds 1.36 electrons, and the two across it 1.67 each on average; S3's p orbital along the axis of Vzz holds 1.38 electrons, and the two across it 1.65 each on average; S4's p orbital along the axis of Vzz holds 1.38 electrons, and the two across it 1.66 each on average. These counts move charge from anions to cations, so they compare only between sites with like neighbours, and to about 0.03 electron. In our tests such counts followed large changes of a gradient, but not always those of about 10%.", "Where the asymmetry is near 1, Vzz's sign and axis say little."]}, "run_times": {"this_property": ["Our DFT code, r²SCAN+rVV10 single point with electric field gradients (28 atoms, 60 k-points): 23 s on 16 vCPUs (AMD EPYC).", "Our DFT code, r²SCAN+rVV10 single point (28 atoms, 60 k-points): 35 s on 16 vCPUs (AMD EPYC).", "Together these used 15 vCPU-minutes."]}}